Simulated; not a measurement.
{"formula": "Sc2Ni3Rh3", "space_group": "Pmmm", "property": "magnetic moments under pressure", "method": {"name": "r²SCAN, from cells of slightly less and more volume with the shape and atoms relaxed, at 0 K", "program": "dft", "known_error": "In our tests of r²SCAN on three strongly magnetic metals, the net moment's fall with pressure was within 12% of the measured one in two of them, but three times too small in YFe₂, and in 29 crystals whose d ln m/d ln V was 1 or more, another meta-GGA found no magnetic order in half, and typically differed by a factor of two in the rest."}, "notes": ["The remaining notes are on the crystal's structure and ground state.", "r²SCAN can give a metal moments that are too large, or that the real one lacks, and can choose the wrong order."], "structure": {"cell": {"a": 3.831, "b": 3.883, "c": 7.393}, "sites": [["Sc", "2q", 0, 0, 0.248], ["Ni", "1e", 0, 0.5, 0], ["Ni", "2t", 0.5, 0.5, 0.2436], ["Rh", "1b", 0.5, 0, 0], ["Rh", "1d", 0.5, 0, 0.5], ["Rh", "1g", 0, 0.5, 0.5]], "relaxed_in": "r²SCAN", "starting_structure": "a calculated one from the Alexandria database"}, "values": {"log_moment_slope_with_log_volume": 1.99, "hydrostatic_bulk_modulus_GPa": 174}, "ground_state": {"method": "r²SCAN", "program": "dft", "energy_above_hull_meV_per_atom": 55, "magnetic_order": "ferromagnetic"}, "notes_on_the_results": {"notes": ["With 2% less and more volume (steps of 0.02 in ln V), and the shape and atoms relaxed, in the same magnetic order, the pressure changes by +3.63 and −3.33 GPa, which is a bulk modulus of 174 GPa. Each 1% of volume changes a by 0.31%, b by 0.39% and c by 0.30%.", "The integral of the spin density's size, which is 0.44 μB per atom, changes by −4.31% when squeezed and by +3.67% when stretched, so d ln m/d ln V is 1.99. The net moment changes by −0.097 and +0.079 μB per formula unit."]}, "run_times": {"this_property": ["r²SCAN relaxation in a fixed cell, 8 runs (8 atoms, 800 k-points, spin-polarised): from 14 s (1 step) to 58 s (3 steps) on 16 vCPUs, summing to 4.4 min."]}}